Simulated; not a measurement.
{"formula": "La8Ag2Au", "space_group": "C2/m", "property": "plasma frequency and Fermi velocity", "method": {"name": "r²SCAN", "program": "The DFT code and BoltzTraP2 26.3.1", "known_error": "In our tests on 28 metals, its plasma frequencies missed the measured ones by 13% in the median and were mostly too high, most of all in the magnets Fe and FeSn, at 1.7 and 2.6 times the measured."}, "notes": ["BoltzTraP2 interpolated the bands from 1352 irreducible k-points. The sums over the Fermi surface are at 300 K, without spin–orbit coupling. The plasma frequency is Drude's, unscreened. All electrons are taken to have one mean free path λ, which isn't calculated. Correlations that make electrons heavier are left out."], "values": {"plasma_frequency_eV": 2.32, "rms_fermi_velocity_1e5_m_per_s": 2.61, "resistivity_times_mean_free_path_1e-16_ohm_m2": 26.0, "lowest_plasma_frequency_eV": 2.03, "highest_plasma_frequency_eV": 2.64, "resistivity_times_mean_free_path_along_best_axis_1e-16_ohm_m2": 21.9, "resistivity_times_mean_free_path_along_worst_axis_1e-16_ohm_m2": 29.8}, "structure": {"cell": {"a": 19.196, "b": 5.389, "c": 7.159, "beta": 108.75}, "sites": [["La", "4i", 0.0888, 0, 0.4675], ["La", "4i", 0.1691, 0, 0.0106], ["La", "4i", 0.2991, 0, 0.6623], ["La", "4i", 0.48, 0, 0.2172], ["Ag", "4i", 0.3285, 0, 0.2622], ["Au", "2a", 0, 0, 0]], "relaxed_in": "r²SCAN", "starting_structure": "a calculated one from the Alexandria database"}, "ground_state": {"method": "r²SCAN", "program": "dft", "energy_above_hull_meV_per_atom": 20, "magnetic_order": "none"}, "notes_on_the_results": {"notes": ["The plasma frequency is 2.64 eV at 15° from c, 2.25 along b and 2.03 at 15° from the normal to the bc plane, with a root mean square of 2.32. On their own k-mesh, these sums have 0.96 states per eV and atom at the Fermi level.", "The resistivity times λ is 21.9 × 10⁻¹⁶ Ω m² at 19° from c, 27.5 along b and 29.8 at 19° from the normal to the bc plane, with a harmonic mean of 26.0."]}, "run_times": {"this_property": ["r²SCAN single point with band energies, 7 runs (11 atoms, 144 k-points): from 19 s (bands at 70 k-points) to 87 s (bands at 1,352 k-points) on 16 vCPUs (AMD EPYC), summing to 5.7 min.", "BoltzTraP2, band interpolation and Boltzmann transport, 4 runs (11 atoms, 10 bands): from 3 s (70 irreducible k-points) to 9 s (1,352 irreducible k-points) on 4 vCPUs (AMD EPYC), summing to 20 s.", "Together these used 93 vCPU-minutes."]}}